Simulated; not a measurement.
{"formula": "Hf6BBi2", "space_group": "P-62m", "property": "relaxed structure and formation energy", "method": {"name": "r²SCAN", "program": "our DFT code", "known_error": "On compounds other than oxides and halides in our tests, it missed measured formation enthalpies by 0.06 eV per atom and volumes by 1.6% on average. Its competing phases and elements may have used any of our builds. Put on one zero, their energies agreed within 0.13 meV per atom in nine of ten, but about one magnetic run in fifty ended in another state."}, "notes": ["The values with spin–orbit coupling rest on a further run, with no atom moved. All the others leave it out. In our tests on six compounds, our DFT code and VASP differed by 0.01 eV per atom on average in the coupling's effect on the formation energy.", "The hull is built from a list of measured and predicted phases of these elements, in the same method. Most of those were relaxed by a learned potential and then loosely by DFT, which in a few left the potential's cell as it was.", "In our tests the cohesive energies of 22 transition metals missed by 0.4 eV per atom on average, and a compound carries its elements' errors in proportion.", "Without spin–orbit coupling, which lowers free atoms of Tl, Pb, Bi and Po, the cohesive energy is too high.", "The states at the Fermi level are averaged over about 0.1 eV.", "A label such as Hf1 counts that element's sites, in the structure's order.", "Our list of phases has no other structure of this formula, so none was compared."], "structure": {"cell": {"a": 7.551, "c": 3.746}, "sites": [["Hf", "3f", 0.3791, 0, 0], ["Hf", "3g", 0.7743, 0, 0.5], ["B", "1a", 0, 0, 0], ["Bi", "2d", "1/3", "2/3", 0.5]], "relaxed_in": "r²SCAN", "before_relaxation": {"source": "a guess, made by putting other elements into a structure that a learned potential had relaxed, and scaling its cell", "space_group": "P-62m", "cell": {"a": 7.444, "c": 3.854}, "sites": [["Hf", "3f", 0.4001, 0, 0], ["Hf", "3g", 0.7576, 0, 0.5], ["B", "1a", 0, 0, 0], ["Bi", "2d", "1/3", "2/3", 0.5]]}}, "values": {"formation_energy_eV_per_atom": -0.321, "energy_above_hull_meV_per_atom": 0, "cohesive_energy_eV_per_atom": 5.76, "band_gap_eV": 0.0, "states_at_fermi_level_per_eV_per_atom": 0.29, "unenhanced_sommerfeld_coefficient_mJ_per_K2_per_mol_of_atoms": 0.69, "density_g_per_cm3": 13.46, "volume_Å3_per_atom": 20.56, "magnetic_order": "none", "formation_energy_with_spin_orbit_eV_per_atom": -0.304, "band_gap_with_spin_orbit_eV": 0.0, "states_at_fermi_level_with_spin_orbit_per_eV_per_atom": 0.3, "dimensions_of_bonding": 3, "is_polar": false, "nearest_neighbours_Å": {"Hf–B": 2.53, "Hf–Bi": 3.01}, "neighbours": {"Hf1": "1 B at 2.86 Å, 4 Bi at 3.02 Å and 8 Hf (4 at 3.12, 2 at 3.52 and 2 at 3.75 Å)", "Hf2": "2 B at 2.53 Å (95° apart), 10 Hf (6 at 2.95 to 3.12 and 4 at 3.52 to 3.75 Å) and 2 Bi at 3.01 Å", "B": "9 Hf (6 at 2.53 and 3 at 2.86 Å) [BHf₉ tricapped trigonal prism]", "Bi": "9 Hf (3 at 3.01 and 6 at 3.02 Å)"}, "shortest_distances_of_other_pairs_Å": {"Bi–Bi": 3.75}, "lowest_mixture_of_other_formulas": [{"formula": "Hf2BBi", "space_group": "P6_3/mmc", "share_of_atoms": 0.444, "formation_energy_eV_per_atom": -0.564, "structure_is_from": "OQMD"}, {"formula": "Hf2Bi", "space_group": "C2/m", "share_of_atoms": 0.333, "formation_energy_eV_per_atom": -0.212, "structure_is_from": "the Materials Project"}, {"formula": "Hf", "share_of_atoms": 0.222}], "energy_above_that_mixture_meV_per_atom": 0}, "notes_on_the_results": {"notes": ["DFT reaches this structure both by itself and after a learned potential has taken the relaxation's first steps. No distortion of lower symmetry was looked for, except any that an order of spins or orbitals brings, so the crystal may be unstable against one.", "The formation energy is relative to hcp Hf, α-rhombohedral B and rhombohedral Bi.", "No lower state came from starting with parallel spins."]}, "run_times": {"relaxation_and_ground_state": ["The learned potential PET-MAD, first guess at the structure, which DFT may not use (9 atoms): 16 s on 4 vCPUs (AMD EPYC).", "Our DFT code, r²SCAN single point, 6 runs (9 atoms): from 15 s (54 k-points, spin-polarised) to 29 s (637 k-points) on 4 vCPUs (AMD EPYC), summing to 2.2 min.", "Our DFT code, r²SCAN relaxation, 2 runs (9 atoms, 6 steps): 19 s (112 k-points) and 32 s (250 k-points) on 4 vCPUs (AMD EPYC).", "Our DFT code, r²SCAN single point with band energies (9 atoms, 297 k-points, bands at 132 k-points): 15 s on 16 vCPUs (AMD EPYC).", "Our DFT code, r²SCAN single point with density of states (9 atoms, 128 k-points, 1,024-point k-mesh for the density of states): 27 s on 4 vCPUs (AMD EPYC).", "Our DFT code, r²SCAN+SOC single point with density of states (9 atoms, 128 k-points, 1,024-point k-mesh for the density of states): 65 s on 16 vCPUs (Intel Xeon).", "Together these used 36 vCPU-minutes."]}}